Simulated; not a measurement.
{"formula": "ZrTi3Nb", "space_group": "C2/m", "property": "orbital make-up of the electronic states", "method": {"name": "r²SCAN, with Löwdin's projections of the states", "program": "our DFT code", "known_error": "In our tests on 61 crystals, our DFT code and VASP agreed within 0.05 eV on a centre and 1 point on a share nine times in ten, but another choice of orbitals often changes a share by 10 to 60% of itself, and typically moves a centre by 0.1 eV, or by 0.3 for an early metal's d and 0.7 for a metal's p."}, "notes": ["Our DFT code projects the states on free atoms' orbitals, made orthogonal by Löwdin's method, and our own script averages over energy, so counts and shares are approximate.", "A shell's centre is the mean energy of the middle 80% of its filled states, over all its element's atoms, and its marks are the means around their 10% and 90% points. Its count includes its share of the bonds, so a formally empty shell has one too.", "Energies are from the Fermi level, and states are counted down to −17 eV. A shell may have gaps between its marks, so its centre is a mean and needn't be a level. Weight in a distant band can pull a mark far out, and the centre too.", "Densities of states are of both spins, and are converged to about 5%, except beside narrow peaks and in dips. Those at the Fermi level are averaged over about 0.1 eV, so beside a steep edge they take in its tail.", "The rest of the states lies in shells that aren't named, such as most elements' outer s, or in no orbital, as between the atoms. Most metals' empty p shells aren't projected on, so their neighbours' counts and shares take in part of that weight."], "caution": "The crystal's structure or ground state is in some doubt; see the notes after the results.", "structure": {"cell": {"a": 17.353, "b": 3.396, "c": 6.518, "beta": 102.82}, "sites": [["Zr", "4i", 0.1913, 0, 0.3361], ["Ti", "4i", 0.0073, 0, 0.2302], ["Ti", "4i", 0.1983, 0, 0.8405], ["Ti", "4i", 0.4116, 0, 0.4367], ["Nb", "4i", 0.4003, 0, 0.9969]], "relaxed_in": "r²SCAN", "starting_structure": "a calculated one from the Alexandria database"}, "values": {"filled_shells": {"Zr 4d": {"electrons_per_atom": 3.2, "centre_eV": -1.38, "lower_mark_eV": -2.8, "upper_mark_eV": -0.3}, "Ti 3d": {"electrons_per_atom": 2.9, "centre_eV": -1.19, "lower_mark_eV": -2.5, "upper_mark_eV": -0.2}, "Nb 4d": {"electrons_per_atom": 4.5, "centre_eV": -1.59, "lower_mark_eV": -2.9, "upper_mark_eV": -0.4}}, "states_at_the_fermi_level_per_eV_per_atom": 1.34, "mean_states_per_eV_per_atom_in_ranges_from_the_fermi_level": {"−1.5 to 0 eV": 1.4, "−0.3 to 0 eV": 1.4, "0 to 0.3 eV": 1.31, "0 to 1.5 eV": 1.15}, "shares_at_the_fermi_level_percent": {"Ti 3d": 56, "Zr 4d": 17, "Nb 4d": 13, "the rest": 13}, "states_at_the_fermi_level_per_eV_per_atom_of_its_element": {"Zr 4d": 1.14, "Ti 3d": 1.25, "Nb 4d": 0.9}}, "ground_state": {"method": "r²SCAN", "program": "our DFT code", "energy_above_hull_meV_per_atom": 97, "magnetic_order": "antiferromagnetic", "kind_of_order_is_decided_in_this_method": false}, "notes_on_the_results": {"notes": ["Within 1.5 eV of the Fermi level the density of states, per eV and atom and averaged over about 0.1 eV, is highest (1.71) at −0.80 eV. It stays above half of that from −1.43 to +1.18 eV. Within 1.5 eV of the Fermi level it is lowest (0.64) at +1.35 eV.", "The remaining notes are on the crystal's structure and ground state.", "The magnetic order is undecided, since the lowest states are too close to rank with confidence. DFT often gives a metal weak moments that the real one lacks, so this one's may not be real.", "In its magnetic order, a distortion strains the crystal by up to 0.5% and shifts atoms by up to 0.01 Å, which is averaged out in the structure that is given."]}, "run_times": {"this_property": ["Our DFT code, r²SCAN single point with density of states (20 atoms, 180 k-points, 880-point k-mesh for the density of states, spin-polarised): 7.3 min on 16 vCPUs (Intel Xeon)."]}}